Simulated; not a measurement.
{"material": "ZrW₂ on AlN(0001)", "family": "contacts to nitride semiconductors", "design": {"semiconductor": "AlN", "face": "(0001)", "contact": "ZrW2"}, "name": "ZrW₂ on AlN(0001)", "semiconductor": "AlN", "semiconductor_face": "(0001)", "contact": "ZrW2", "contact_structure": "relaxed from COD 1540828", "contact_space_group": "Fd-3m", "spin": "none, so any magnetic order is left out", "terminating_element": null, "segregated_element": null, "method": "Periodic cells of alternating semiconductor and contact, each with two interfaces and its own orientation of the contact, which takes the strain. The learned potential PET-MAD chose each cell's endings and arrangement. Our DFT code then relaxed all but the semiconductor's middle in r²SCAN (PAW, 480 eV). A barrier joins r²SCAN's Fermi level to the bulk's HSE06 band edges through the electrostatic potential in that middle, with spin–orbit coupling in the valence edge. It is the named face's, and the interface energy is the mean of that face's and the opposite one's. The interface energy is against the bulk semiconductor and the strained contact, whose strain energy is the learned potential's, at the chemical potentials given, which are in the middle of any range that is left free, and against the pure element for any added atoms. That with no reservoir has each cell at the potentials that favour it least, of those that the two crystals allow. A relaxation has settled once its forces are under 0.12 eV/Å and the next step promises under 0.03 eV, or once they are under 0.35 eV/Å and two steps have gained under 0.03 eV.", "check_against_measurements": {"summary": "This method failed its comparison with measurements on such contacts. Against published electron barriers of 13 contacts on GaN and AlN, it was 1.16 eV off (root mean square), though studies of n-type and p-type layers differ by more than that among themselves. Within one study, the difference between two contacts was 1.00 eV off, which is worse than the 0.42 eV of predicting none. AlGaN₂, BN, most compounds and interface energies are unchecked. That comparison came before the search was made to favour stoichiometric faces, and a rerun of most of its cases was still worse than predicting none. The calculated gaps of GaN and AlN are 3.15 and 5.61 eV, against a measured 3.43 (Liu et al., MRS Proceedings) and 6.02 (Physical Review B 82, 075208, 2010). So these values are this method's, and aren't known to be a real contact's.", "properties": {}}, "notes": ["with one cell, the barrier is that of the arrangement found, and another search could give a different one", "on this polar face the barrier is rough, as the potential's slope in the semiconductor's middle is followed in a straight line to the face", "every interface is clean and at 0 K; the search lets the outer 3 to 4 Å of each crystal mix, which for a reactive metal can take up most or all of the contact, as that may be only 11 Å thick", "the search is short and can miss the lowest arrangement, and the barriers have no image lowering or band bending", "the k-mesh is shifted to leave out the zone's centre, so states at a band's very edge aren't sampled; a negative barrier means that the Fermi level lies in the band, and its size is rough", "VASP supplied the band edges' small steps from the k-mesh to the true extrema, and the spin–orbit shift", "in choosing the cells, any more or less N than a stoichiometric face has was priced at whichever end of the semiconductor's range of chemical potentials favours it least", "the search could add or remove outer atoms, so the element that meets the contact needn't be the one that usually ends this face"], "electron_barrier_eV": 3.11, "hole_barrier_eV": 2.5, "hse06_band_gap_eV": 5.61, "interface_energy_J_per_m2": 1.78, "interface_energy_with_no_reservoir_J_per_m2": 1.88, "values_are": "means over the cells", "cells_without_a_result": 0, "barrier_standard_error_eV": 0.27, "barrier_standard_error_is": "from the 0.27 eV by which such a contact's cells usually scatter", "chemical_potentials_against_the_elements_eV": {"Al": -1.63, "N": -1.63, "Zr": -0.21, "W": -0.1}, "cells": [{"contact_face": "(111)", "contact_strains_percent": [-0.3, -0.3], "area_angstrom2": 25.1, "formula": "Al27N27W13Zr8", "electron_barrier_eV": 3.11, "hole_barrier_eV": 2.5, "interface_energy_J_per_m2": 1.78, "rough_electron_barrier_at_the_opposite_face_eV": 1.24, "k_mesh": [6, 6, 1], "largest_force_eV_per_angstrom": 0.089, "relaxation_settled": true, "thickest_mixed_layer_angstrom": 0.0, "contact_atoms": 21, "contact_atoms_over_3.6_angstrom_from_the_semiconductors": 15, "structure_from_the_learned_potential": {"lattice_angstrom": [[0.0, 5.38, 0.0], [-4.659, -2.69, 0.0], [-1.565, -0.89, 37.976]], "species": ["W", "W", "W", "Zr", "W", "Zr", "N", "N", "N", "Al", "Al", "Al", "N", "N", "N", "Al", "Al", "Al", "N", "N", "N", "Al", "Al", "Al", "N", "N", "N", "Al", "Al", "Al", "N", "N", "N", "Al", "Al", "Al", "N", "N", "N", "Al", "Al", "Al", "N", "N", "N", "Al", "Al", "Al", "N", "N", "N", "Al", "Al", "Al", "N", "N", "N", "Al", "Al", "Al", "Zr", "W", "Zr", "W", "W", "W", "Zr", "W", "Zr", "W", "W", "W", "Zr", "W", "Zr"], "cartesian_positions_angstrom": [[-3.87, -0.439, -14.364], [-3.885, 2.239, -14.365], [-1.537, 3.577, -14.363], [-1.547, 0.893, -12.665], [-0.003, 3.582, -12.057], [-3.104, -1.797, -11.912], [-1.562, 2.72, -10.339], [-4.626, 2.682, -10.338], [-3.128, -0.028, -10.338], [-3.087, 1.751, -9.656], [-1.527, -0.863, -9.655], [-0.043, 1.795, -9.654], [-3.101, 1.788, -7.804], [-1.551, -0.891, -7.802], [-0.007, 1.79, -7.802], [-4.656, 2.689, -7.159], [-3.108, -0.003, -7.159], [-1.555, 2.692, -7.159], [-3.107, -0.002, -5.291], [0.001, -0.001, -5.291], [-1.554, 2.69, -5.291], [-0.001, 1.793, -4.662], [-1.553, 4.483, -4.662], [-3.106, 1.792, -4.662], [0.0, 1.793, -2.781], [-1.553, 4.483, -2.781], [-3.106, 1.793, -2.781], [-3.106, 0.0, -2.193], [0.0, 0.0, -2.193], [-1.553, 2.69, -2.193], [-3.106, 0.0, -0.294], [0.0, 0.0, -0.294], [-1.553, 2.69, -0.294], [0.0, 1.793, 0.294], [-1.553, 4.483, 0.294], [-3.106, 1.793, 0.294], [0.0, 1.793, 2.193], [-1.553, 4.483, 2.193], [-3.106, 1.793, 2.193], [-3.106, 0.0, 2.781], [0.0, 0.0, 2.781], [-1.553, 2.69, 2.781], [-3.106, -0.0, 4.682], [0.001, 0.0, 4.7], [-1.553, 2.691, 4.695], [0.006, 1.799, 5.259], [-1.561, 4.486, 5.259], [-3.104, 1.785, 5.259], [-4.646, -0.884, 7.179], [-1.568, -0.892, 7.179], [-3.101, 1.779, 7.179], [-4.659, -2.688, 7.696], [-1.552, 2.691, 7.709], [-3.105, 0.002, 7.792], [-0.001, 0.001, 9.586], [-1.554, 2.69, 9.629], [-3.106, 0.001, 9.784], [-3.123, 1.881, 10.237], [-0.067, 1.736, 10.237], [-1.47, 4.453, 10.238], [-3.105, 0.001, 12.311], [-1.553, 2.688, 12.456], [0.0, 5.379, 13.059], [-0.007, 2.693, 14.777], [-2.324, 4.026, 14.777], [-2.323, 1.354, 14.777], [-0.002, 5.38, 16.421], [-3.107, 0.002, 16.991], [-1.555, 2.691, 17.532], [-1.553, 0.004, 19.199], [-3.884, -1.342, 19.2], [-3.883, 1.347, 19.2], [-1.556, 2.694, 20.869], [-0.003, 5.385, 21.412], [-3.109, 0.003, 21.986]]}, "structure_relaxed_in_r2scan": {"lattice_angstrom": [[0.0, 5.38, 0.0], [-4.659, -2.69, 0.0], [-1.559, -0.909, 38.066]], "species": ["W", "W", "W", "Zr", "W", "Zr", "N", "N", "N", "Al", "Al", "Al", "N", "N", "N", "Al", "Al", "Al", "N", "N", "N", "Al", "Al", "Al", "N", "N", "N", "Al", "Al", "Al", "N", "N", "N", "Al", "Al", "Al", "N", "N", "N", "Al", "Al", "Al", "N", "N", "N", "Al", "Al", "Al", "N", "N", "N", "Al", "Al", "Al", "N", "N", "N", "Al", "Al", "Al", "Zr", "W", "Zr", "W", "W", "W", "Zr", "W", "Zr", "W", "W", "W", "Zr", "W", "Zr"], "cartesian_positions_angstrom": [[-3.878, -0.426, -14.388], [-3.893, 2.243, -14.386], [-1.539, 3.588, -14.387], [-1.551, 0.907, -12.822], [-0.0, 3.588, -12.032], [-3.108, -1.79, -11.922], [-1.556, 2.735, -10.273], [-4.618, 2.669, -10.27], [-3.144, -0.024, -10.274], [-3.076, 1.755, -9.657], [-1.534, -0.852, -9.656], [-0.049, 1.787, -9.656], [-3.096, 1.789, -7.765], [-1.554, -0.886, -7.765], [-0.008, 1.788, -7.766], [-4.654, 2.687, -7.168], [-3.11, -0.003, -7.167], [-1.553, 2.695, -7.167], [-3.107, -0.0, -5.273], [0.001, -0.001, -5.273], [-1.552, 2.691, -5.273], [-0.0, 1.793, -4.675], [-1.553, 4.483, -4.675], [-3.106, 1.794, -4.675], [0.0, 1.793, -2.781], [-1.553, 4.483, -2.781], [-3.106, 1.793, -2.781], [-3.106, 0.0, -2.193], [0.0, 0.0, -2.193], [-1.553, 2.69, -2.193], [-3.106, 0.0, -0.294], [0.0, 0.0, -0.294], [-1.553, 2.69, -0.294], [0.0, 1.793, 0.294], [-1.553, 4.483, 0.294], [-3.106, 1.793, 0.294], [0.0, 1.793, 2.193], [-1.553, 4.483, 2.193], [-3.106, 1.793, 2.193], [-3.106, 0.0, 2.781], [0.0, 0.0, 2.781], [-1.553, 2.69, 2.781], [-3.106, -0.0, 4.662], [0.0, 0.0, 4.681], [-1.553, 2.69, 4.678], [0.009, 1.8, 5.276], [-1.563, 4.488, 5.276], [-3.104, 1.782, 5.276], [-4.642, -0.884, 7.168], [-1.572, -0.888, 7.169], [-3.104, 1.774, 7.169], [-4.659, -2.689, 7.729], [-1.552, 2.69, 7.732], [-3.106, 0.001, 7.845], [0.0, 0.001, 9.586], [-1.553, 2.69, 9.6], [-3.106, 0.0, 9.806], [-3.114, 1.907, 10.297], [-0.094, 1.73, 10.297], [-1.45, 4.434, 10.297], [-3.107, 0.001, 12.362], [-1.554, 2.693, 12.569], [0.002, 5.381, 13.204], [-0.003, 2.692, 14.858], [-2.327, 4.032, 14.858], [-2.326, 1.349, 14.856], [-0.001, 5.379, 16.49], [-3.106, -0.001, 17.068], [-1.553, 2.689, 17.613], [-1.553, -0.001, 19.261], [-3.883, -1.348, 19.265], [-3.883, 1.344, 19.262], [-1.554, 2.688, 20.932], [0.0, 5.378, 21.457], [-3.106, -0.001, 22.034]]}}], "notes_on_the_results": {"notes": ["the search could add or remove atoms at the chemical potentials given, as if from a reservoir, and the interface energy includes what that gained; had the two crystals been their only source, with pure elements left over, the same cells would give 1.88 J/m², or less if those elements reacted in turn"]}, "run_times": ["structure search with the learned potential PET-MAD (75 atoms): 410 s on 16 vCPUs (AMD EPYC).", "r²SCAN relaxation in our DFT code (75 atoms): 142 s on 16 vCPUs (Intel Xeon).", "r²SCAN single point in our DFT code (75 atoms): 121 s on 16 vCPUs (AMD EPYC)."]}